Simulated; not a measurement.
{"formula": "ScMo2AlC2", "space_group": "P6_3/mmc", "property": "relaxed structure and formation energy", "method": {"name": "r²SCAN", "program": "dft", "known_error": "On alloys and other crystals with few anions or none in our tests, it missed measured formation enthalpies by 0.05 eV per atom and volumes by 1.5% on average. Its competing phases and elements may have used any of our builds. Put on one zero, their energies agreed within 0.13 meV per atom in nine of ten, but about one magnetic run in fifty ended in another state."}, "notes": ["A learned potential took the relaxation's first steps, and DFT finished it. No distortion of lower symmetry was looked for, except any that an order of spins or orbitals brings, so the crystal may be unstable against one.", "The hull is built from a list of measured and predicted phases of these elements, in the same method. Most of those were relaxed by a learned potential and then loosely by DFT, which in a few left the potential's cell as it was.", "In our tests the cohesive energies of 22 transition metals missed by 0.4 eV per atom on average, and a compound carries its elements' errors in proportion.", "The states at the Fermi level are averaged over about 0.1 eV.", "The formation energy is relative to hcp Sc (ferromagnetic in r²SCAN, unlike the real metal; the moments lower that metal by about 40 meV per Sc atom), bcc Mo, fcc Al and graphite.", "Our list of phases has no other structure of this formula, so none was compared."], "structure": {"cell": {"a": 3.04, "c": 19.079}, "sites": [["Sc", "2a", 0, 0, 0], ["Mo", "4f", "1/3", "2/3", 0.1377], ["Al", "2b", 0, 0, 0.25], ["C", "4f", "1/3", "2/3", 0.5759]], "relaxed_in": "r²SCAN", "before_relaxation": {"source": "a calculated one from the Open Quantum Materials Database", "space_group": "P6_3/mmc", "cell": {"a": 3.056, "c": 19.073}, "sites": [["Sc", "2a", 0, 0, 0], ["Mo", "4f", "1/3", "2/3", 0.1376], ["Al", "2b", 0, 0, 0.25], ["C", "4f", "1/3", "2/3", 0.5758]]}}, "values": {"formation_energy_eV_per_atom": -0.431, "energy_above_hull_meV_per_atom": 3, "cohesive_energy_eV_per_atom": 6.12, "band_gap_eV": 0.0, "states_at_fermi_level_per_eV_per_atom": 0.51, "unenhanced_sommerfeld_coefficient_mJ_per_K2_per_mol_of_atoms": 1.21, "density_g_per_cm3": 6.26, "volume_Å3_per_atom": 12.73, "magnetic_order": "none", "dimensions_of_bonding": 3, "is_polar": false, "nearest_neighbours_Å": {"Mo–C": 2.11, "Sc–C": 2.28, "Mo–Al": 2.77}, "neighbours": {"Sc": "6 C at 2.28 Å, 6 Sc at 3.04 Å and 6 Mo at 3.16 Å [ScC₆ octahedron, angles 84 to 96°]", "Mo": "3 C at 2.11 Å, 3 Al at 2.77 Å, 6 Mo at 3.04 Å and 3 Sc at 3.16 Å", "Al": "6 Mo at 2.77 Å and 6 Al at 3.04 Å [anticuboctahedron]", "C": "3 Mo at 2.11 Å and 3 Sc at 2.28 Å [CMo₃Sc₃ octahedron, angles 84 to 92°]"}, "lowest_mixture_of_other_formulas": [{"formula": "Sc2Mo2C3", "space_group": "C2/m", "share_of_atoms": 0.457, "formation_energy_eV_per_atom": -0.527, "structure_is_from": "OQMD"}, {"formula": "ScAl3C3", "space_group": "P6_3/mmc", "share_of_atoms": 0.254, "formation_energy_eV_per_atom": -0.492, "structure_is_from": "the Materials Project"}, {"formula": "Mo3Al", "space_group": "Pm-3n", "share_of_atoms": 0.232, "formation_energy_eV_per_atom": -0.257, "structure_is_from": "the Materials Project"}, {"formula": "MoC", "space_group": "P-6m2", "share_of_atoms": 0.058, "formation_energy_eV_per_atom": -0.159, "structure_is_from": "the Materials Project"}], "energy_above_that_mixture_meV_per_atom": 3}, "notes_on_the_results": {"notes": ["Through its 6 C, Sc shares edges with 6 Sc and 6 Mo, and corners with 6 Mo. Through its 3 C, Mo shares edges with 3 Sc, and corners with 3 Sc and 6 Mo (Mo–C–Mo 92°). That count leaves out Al.", "No lower state came from starting with parallel or opposed spins."]}, "run_times": {"relaxation_and_ground_state": ["The learned potential PET-MAD, first guess at the structure, which DFT may not use (12 atoms): 12 s on 4 vCPUs (AMD EPYC).", "r²SCAN single point (12 atoms, 128 k-points, spin-polarised): 16 s on 4 vCPUs (AMD EPYC).", "r²SCAN relaxation (12 atoms, 288 k-points, 6 steps): 11 s on 16 vCPUs (AMD EPYC).", "r²SCAN single point, 8 runs (12 atoms): from 8 s (288 k-points, light settings) to 28 s (288 k-points, spin-polarised, light settings) on 4 vCPUs (AMD EPYC), summing to 2.3 min.", "r²SCAN single point, 2 runs (24 atoms, 144 k-points, spin-polarised, light settings): 18 to 21 s each on 16 vCPUs (AMD EPYC).", "r²SCAN single point with band energies (12 atoms, 338 k-points, bands at 162 k-points): 7 s on 16 vCPUs (AMD EPYC).", "Together these used 26 vCPU-minutes."]}}